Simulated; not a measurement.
{"formula": "Ta4AlC3", "space_group": "P6_3/mmc", "property": "relaxed structure and ground state", "method": {"name": "BLYP", "program": "dft", "in_general": "The crystal is relaxed with density functional theory in a plane-wave PAW code, using BLYP, a GGA functional, with spin. DFT starts from a learned potential's guess (PET-MAD or PET-OMat) where that lies near the starting structure, and from the starting structure too where the guess goes far. A few collinear magnetic orders are tried wherever a moment survives, and the relaxation keeps the starting symmetry unless such an order lowers it. All this is at 0 K, for perfectly ordered crystals, without zero-point energy, spin–orbit coupling, a Hubbard U or long-range dispersion forces.", "caveats": ["Two forms have this group. This is α, of the Ti₄AlN₃ type, and β is calculated apart."]}, "values": {"volume_Å3_per_atom": 13.32, "density_g_per_cm3": 12.26, "formation_energy_eV_per_atom": -0.521, "band_gap_eV": 0.0, "magnetic_order": "none"}, "structure": {"cell": {"a": 3.178, "c": 24.38}, "sites": [["Ta", "4e", 0, 0, 0.1578], ["Ta", "4f", "1/3", "2/3", 0.0555], ["Al", "2c", "1/3", "2/3", 0.25], ["C", "2a", 0, 0, 0], ["C", "4f", "1/3", "2/3", 0.6084]], "relaxed_in": "BLYP", "starting_structure": "a measured one from the Crystallography Open Database", "before_relaxation": {"space_group": "P6_3/mmc", "cell": {"a": 3.112, "c": 24.111}, "sites": [["Ta", "4e", 0, 0, 0.158], ["Ta", "4f", "1/3", "2/3", 0.0548], ["Al", "2c", "1/3", "2/3", 0.25], ["C", "2a", 0, 0, 0], ["C", "4f", "1/3", "2/3", 0.6079]]}}, "measured": ["Measured at an unlisted temperature: a = 3.112 Å and c = 24.111 Å (Etzkorn et al., Inorganic Chemistry, 2007; COD 4307746). The relaxed volume is 5.5% larger. In the measured cell, the relaxed fractional coordinates put every atom within 0.02 Å of its measured place."], "notes_on_the_results": {"notes": ["Relaxed Ta₄AlC₃: space group P6_3/mmc, 16 atoms in the primitive cell, 13.32 Å³ per atom, 12.26 g/cm³", "Neighbours: Ta1 has 3 C at 2.19 Å, 3 Al at 2.90 Å and 9 Ta (3 at 3.10 and 6 at 3.18 Å). Ta2 has 6 C (3 at 2.24 and 3 at 2.28 Å) and 12 Ta (3 at 3.10, 6 at 3.18 and 3 at 3.27 Å) [TaC₆ octahedron]. Al has 6 Ta at 2.90 Å and 6 Al at 3.18 Å [anticuboctahedron]. C1 has 6 Ta at 2.28 Å. C2 has 6 Ta (3 at 2.19 and 3 at 2.24 Å).", "Formation energy: −0.521 eV per atom, from bcc Ta (space group Im-3m), fcc Al (space group Fm-3m) and graphite (space group P6_3/mmc).", "Magnetism: no moments. No lower state came from starting with parallel spins.", "Band gap (BLYP): none, so it is a metal. The density of states at the Fermi level, averaged over about 0.1 eV, is 0.36 per eV per atom."]}, "run_times": {"this_calculation": ["BLYP single point, 5 runs (16 atoms): from 5 s (242 k-points, light settings) to 20 s (242 k-points, spin-polarised, light settings) on 4 vCPUs (AMD EPYC), summing to 53 s.", "BLYP relaxation (16 atoms, 288 k-points, 7 steps): 11 s on 16 vCPUs (AMD EPYC).", "BLYP single point with band energies (16 atoms, 288 k-points, bands at 116 k-points): 15 s on 16 vCPUs (Intel Xeon).", "Together these used 10 vCPU-minutes."]}}